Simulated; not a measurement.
{"formula": "Y2VRu3", "space_group": "P6_3/mmc", "property": "phonon-limited electrical resistivity", "method": {"name": "Harmonic phonons and their coupling to the electrons by linear response in r²SCAN, without spin–orbit coupling, and then the Boltzmann equation, whose result our own script scales to the converged plasma energy", "program": "dft", "known_error": "In our tests it gave 0.35 to 1.6 times the measured resistivities of 37 compounds, and typically 0.85 times."}, "notes": ["The mesh of phonons stands for a supercell 11 Å wide. The electrons' smearing of 0.4 eV, with which the phonons were calculated, can hide a weak charge-density wave. For the sums over the Fermi surface, the phonons and their coupling were interpolated onto a much denser mesh.", "The resistivity that is given without an axis is the inverse of the conductivity's mean over directions, the mean free path is a mean too, and the plasma energy a root mean square.", "In our tests on 20 superconductors, λ in r²SCAN was typically 1.5 times the value inferred from experiment."], "caution": "Some of these results are doubtful; see the notes after them.", "structure": {"cell": {"a": 5.624, "c": 7.687}, "sites": [["Y", "4f", "1/3", "2/3", 0.0578], ["V", "2a", 0, 0, 0], ["Ru", "6h", 0.8342, 0.6684, 0.25]], "relaxed_in": "r²SCAN", "starting_structure": "a guess, made by putting other elements into another crystal's structure, and relaxing or resizing it with learned potentials"}, "values": {"resistivity_300K_microohm_cm": 100, "resistivity_by_axis_300K_microohm_cm": {"a": 100, "c": 100}, "resistivity_rise_300K_percent_per_K": 0.35, "resistivity_77K_microohm_cm": 18, "resistivity_of_8nm_wire_along_best_of_three_axes_300K_microohm_cm": 120, "current_weighted_mean_free_path_300K_nm": 3.3, "drude_lifetime_300K_fs": 6.9, "electronic_thermal_conductivity_by_wiedemann_franz_300K_W_per_m_K": 7.3, "plasma_energy_eV": 2.7, "plasma_energy_by_axis_eV": {"a": 2.6, "c": 2.7}, "root_mean_square_fermi_speed_1e6_m_per_s": 0.29, "states_of_both_spins_at_fermi_level_per_eV_per_atom": 0.58, "electron_phonon_coupling_lambda": 0.85, "transport_electron_phonon_coupling": 0.69, "phonon_energy_below_which_half_of_the_transport_coupling_lies_meV": 13, "phonon_energy_below_which_half_of_the_resistivity_at_77K_lies_meV": 12}, "ground_state": {"method": "r²SCAN", "program": "dft", "energy_above_hull_meV_per_atom": 0, "magnetic_order": "none"}, "notes_on_the_results": {"notes": ["The density of states is averaged over much less than 0.1 eV, and a mean over that range differs from it.", "In μΩ cm, the resistivity is 1207 times the transport coupling, λ_tr, over the square of the plasma energy in eV, times 0.97 for how fully 300 K excites the phonons, and times 0.88 for the rest: the current favours the states that scatter least, and the bands change within kT of the Fermi level. The rise with temperature and the value at 77 K are by Ziman's formula, which at 77 K lay 10 to 80% above the full Boltzmann equation in our tests.", "The wire is a square one along c, the best of three directions at right angles, whose walls scatter every electron diffusely. Wires in other directions may differ: in our two tests on cubic metals, they gave up to 7% more in NiAl, and about twice as much in ReO₃.", "The mean free path isn't scaled to the converged plasma energy, and its convergence with the mesh for the Fermi surface wasn't checked. With an eighth of the points on the mesh for the Fermi surface, the resistivity comes out 2% lower, and changes by up to 3% along single directions, and the wire's differs by 1%. The full mesh's density of states is within 3% of the converged one. The phonons' own mesh wasn't refined."]}, "run_times": {"this_property": ["r²SCAN single point, 2 runs (12 atoms): 22 s (48 k-points) and 27 s (567 k-points) on 4 vCPUs (Intel Xeon).", "r²SCAN relaxation (12 atoms, 245 k-points, 4 steps): 9 s on 16 vCPUs (Intel Xeon).", "r²SCAN DFPT electron–phonon coupling with its ground state, Boltzmann resistivity and Eliashberg equations (12 atoms, 6×6×6 k-mesh, 2×2×2 q-mesh, 16×16×16 fine k- and q-mesh): 18 min on 60 vCPUs (Intel Xeon).", "Together these used 18 vCPU-hours."]}}